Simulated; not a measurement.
{"formula": "LaCu2Zn", "space_group": "P6_3/mmc", "property": "electric field gradients and quadrupole couplings", "method": {"name": "r²SCAN", "program": "dft", "known_error": "In our tests on 74 crystals, 83 quadrupole couplings of various elements lay typically 10% from the measured ones, and within 25% four times in five, though small ones can be far off."}, "notes": ["The gradients are for atoms at rest. Vzz is the tensor's principal value of largest size. A coupling is the size of eQVzz/h, for the isotope's tabulated quadrupole moment Q (Stone, IAEA, INDC(NDS)-0833, 2021)."], "caution": "Some of these results are doubtful; see the notes after them.", "values": {"sites": {"La": {"Vzz_1e21_V_per_m2": -4.97, "asymmetry": 0.0, "isotope": "139La", "quadrupole_coupling_size_MHz": 24.7, "highest_NQR_line_MHz": 5.3}, "Cu": {"Vzz_1e21_V_per_m2": 7.57, "asymmetry": 0.0, "Vzz_axis": "along c", "isotope": "63Cu", "quadrupole_coupling_size_MHz": 40.3, "highest_NQR_line_MHz": 20.1}, "Zn": {"Vzz_1e21_V_per_m2": 8.51, "asymmetry": 0.0, "isotope": "67Zn", "quadrupole_coupling_size_MHz": 25.1, "highest_NQR_line_MHz": 7.53}}}, "structure": {"cell": {"a": 4.287, "c": 9.679}, "sites": [["La", "2c", "1/3", "2/3", 0.25], ["Cu", "4f", "1/3", "2/3", 0.5477], ["Zn", "2a", 0, 0, 0]], "relaxed_in": "r²SCAN", "starting_structure": "a calculated one from the Alexandria database"}, "ground_state": {"method": "r²SCAN", "program": "dft", "energy_above_hull_meV_per_atom": 17, "magnetic_order": "none"}, "notes_on_the_results": {"notes": ["By Löwdin's projections, Cu's d orbitals hold 9.75 electrons, and dxy + dx²−y² − (dxz + dyz)/2 − dz² is +0.01, with z along the axis of Vzz. These counts move charge from anions to cations, so they compare only between sites with like neighbours, and to about 0.03 electron. A positive imbalance makes Vzz more positive, but uneven p orbitals, which aren't counted, often outweigh it.", "At La and Zn, a coarser mesh of k-points may change the gradient by up to a quarter, or by 0.04 × 10²¹ V/m² where it is small."]}, "run_times": {"this_property": ["r²SCAN single point with electric field gradients (8 atoms, 3,249 k-points): 16 s on 16 vCPUs (AMD EPYC).", "r²SCAN single point with electric field gradients (8 atoms, 1,575 k-points): 33 s on 4 vCPUs (AMD EPYC).", "r²SCAN single point (8 atoms, 720 k-points): 24 s on 4 vCPUs (AMD EPYC).", "Together these used 8.1 vCPU-minutes."]}}